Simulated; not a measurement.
{"formula": "UAsSe4", "space_group": "P2/m", "property": "magnetic ground state among collinear orders", "method": {"name": "r²SCAN+rVV10", "program": "dft", "known_error": "On compounds of Ce, Yb and the actinides in our tests, it told rightly whether a magnet has a net moment or is an antiferromagnet in 29 of 41, and gave moments to 30 of 43 that have no magnetic order. Its competing phases and elements may have used any of our builds. Put on one zero, their energies agreed within 0.13 meV per atom in nine of ten, but about one magnetic run in fifty ended in another state."}, "notes": ["The moments are spins alone, and a site's is that within a sphere whose radius is about 0.4 of its atom's shortest bond.", "A label such as Se1 counts that element's sites, in the structure's order.", "The values with spin–orbit coupling rest on a further run, with no atom moved and the spins started along c. All the others leave it out. A small change in an actinide's spin doesn't show that the coupling matters little.", "A partly filled 5f shell has several states in r²SCAN, and a calculation can end in one that is up to 0.1 eV per atom above the lowest, with another gap and another ranking of the magnetic orders.", "The moments on uranium are the spins alone, without the orbital moment, which opposes the spin and is usually as large or larger. The real moments on uranium, and their order, may be quite different, or they may vanish.", "r²SCAN puts the filled 5f levels of uranium too high and the empty ones too low, so the real gap may be much wider than r²SCAN's."], "caution": "Some of these results are doubtful; see the notes after them.", "values": {"magnetic_order": "antiferromagnetic", "kind_of_order_is_decided_in_this_method": true, "net_moment_μB_per_formula_unit": 0.0, "site_moments_μB": {"U": [1.36, -1.36], "Se1": [0.07, -0.07]}, "with_spin_orbit": {"sizes_of_spin_moments_μB": {"U": 1.23}}, "without_it_on_the_same_k_points": {"sizes_of_spin_moments_μB": {"U": 1.37}}, "list_of_orders": [{"order": "the ground state's order (spins opposed in all of the U–U pairs at 4.00 Å, all at 6.08 Å and none at 6.81 Å)", "energy_meV_per_magnetic_atom": -14.2}, {"order": "spins opposed in all of the U–U pairs at 4.00 Å, none at 6.08 Å and all at 6.81 Å", "energy_meV_per_magnetic_atom": -13.1}, {"order": "spins opposed in all of the U–U pairs at 4.00 Å, none at 6.08 Å and none at 6.81 Å", "energy_meV_per_magnetic_atom": -12.1}, {"order": "spins opposed in all of the U–U pairs at 4.00 Å, all at 6.08 Å and all at 6.81 Å", "energy_meV_per_magnetic_atom": -10.2}, {"order": "parallel spins", "energy_meV_per_magnetic_atom": 0}]}, "structure": {"cell": {"a": 6.076, "b": 3.993, "c": 6.81, "beta": 89.64}, "sites": [["U", "1a", 0, 0, 0], ["As", "1f", 0, 0.5, 0.5], ["Se", "2m", 0.2425, 0, 0.6641], ["Se", "2n", 0.2516, 0.5, 0.1713]], "relaxed_in": "r²SCAN+rVV10", "starting_structure": "a calculated one from the Alexandria database"}, "ground_state": {"method": "r²SCAN+rVV10", "program": "dft", "energy_above_hull_meV_per_atom": 104}, "notes_on_the_results": {"notes": ["By their coarse meshes of k-points, the list's energies can be several meV off.", "Spins are opposed in all of the U–U pairs at 3.99 Å. The spins form alternating (110) layers, 3.3 Å apart.", "This is the lowest state found from 13 collinear starts. The list's distances and energies, per U, are from rougher runs with fewer k-points, on the structure relaxed from parallel spins. With the two compared states relaxed and with the full k-points, this state lies 14.0 meV per U below parallel spins. The list leaves out further states, from −3.9 up."]}}